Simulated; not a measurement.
{"formula": "Tl2CdFeCl6", "space_group": "P4mm", "property": "refractive index and optical absorption", "method": {"name": "r²SCAN+U+rVV10 by independent particles, moved to HSE06's gap, without excitons, local fields, phonons or spin–orbit coupling", "program": "dft", "known_error": "We have no test on magnets, and in our tests on 54 other crystals with direct gaps over 1.2 eV, it missed the refractive index measured below the gap by 3% on average."}, "notes": ["In a magnet one shift for all transitions is crude, and those within an ion's own shell, which colour many such crystals, are missing. If p, d or f levels of Tl form a band edge, spin–orbit coupling mixes them, which can brighten a weak or forbidden transition, though not one that parity forbids.", "The onsets share the error of HSE06's gap. In our tests on 44 magnetic insulators of 3d metals, HSE06 missed the measured gap, mostly an edge of absorption, by 0.7 eV on average, and was usually too wide.", "The remaining notes are on the crystal's structure and ground state.", "In our tests on five chlorides and bromides, the gap in r²SCAN with a U was up to 1.5 eV too narrow.", "r²SCAN+U+rVV10 can choose the wrong magnetic order, or give one to a crystal that really has none."], "caution": "Some of these results are doubtful; see the notes after them.", "values": {"refractive_index_at_long_wavelengths": 2.0, "electronic_permittivity": 4.01, "refractive_index_at_589_nm": 2.06, "refractive_index_at_589_nm_by_polarisation": {"across c": 2.06, "along c": 2.08}, "birefringence_at_long_wavelengths": 0.018, "birefringence_at_589_nm": 0.023, "abbe_number": 24, "onset_of_direct_absorption_at_1_per_μm_eV": 4.34, "onset_above_band_gap_eV": 1.34, "onset_of_direct_absorption_at_10_per_μm_eV": 4.67, "direct_absorption_at_589_nm_per_μm": 0, "efficiency_of_an_ideal_solar_cell_0.5_μm_thick_by_direct_absorption_percent": 0.1}, "structure": {"cell": {"a": 7.129, "c": 5.015}, "sites": [["Tl", "2c", 0.5, 0, 0], ["Cd", "1a", 0, 0, 0.4861], ["Fe", "1b", 0.5, 0.5, 0.4874], ["Cl", "1a", 0, 0, 0.9852], ["Cl", "1b", 0.5, 0.5, 0.9839], ["Cl", "4d", 0.2573, 0.2573, 0.4813]], "relaxed_in": "r²SCAN+U+rVV10 (U = 2.5 eV on Fe)", "starting_structure": "a calculated one from the Alexandria database"}, "ground_state": {"method": "r²SCAN+U+rVV10", "program": "dft", "energy_above_hull_meV_per_atom": 46, "magnetic_order": "antiferromagnetic"}, "notes_on_the_results": {"notes": ["Those differ slightly, which adds to the error of any difference between the runs, and can by itself fail a check.", "Every transition is moved up by 0.43 eV, which makes the least direct gap 3.00 eV, as in HSE06. That is also its band gap.", "The transition across r²SCAN+U+rVV10's least direct gap is forbidden or nearly so: its Kane energy 2|p|²/m is under 0.01 eV. The first transition at that point whose mean Kane energy is 1 eV or more lies 1.67 eV higher.", "Direct absorption that is under 1 per μm, but can still matter in a thick piece, begins at the least direct gap of 3.00 eV.", "The polarisations' onsets lie close together: their spread, from where one reaches 1 per μm to where all do, is 0.05 eV.", "Up to 10 eV, the mean ε₂, smoothed by 0.1 eV, has peaks of 6.3 at 6.1 eV and 6.8 at 7.1 eV.", "Sunlight (AM1.5G) offers 1.8 mA/cm² above the band gap of 3.00 eV, of which a film 500 nm thick on a mirror, with no reflection at its front, absorbs 0.0. With only the radiative loss of a perfect absorber with that gap, a film's efficiency would be 0.1%.", "The remaining notes are on the crystal's structure and ground state.", "The crystal's relaxation moved far from the starting structure."]}, "run_times": {"this_property": ["HSE06 single point with band energies (20 atoms, 16 k-points, bands at 2 k-points, spin-polarised): 4.3 min on 16 vCPUs (Intel Xeon).", "PBEsol+U single point, 2 runs (20 atoms, 4 k-points, spin-polarised): 15 to 18 s each on 4 vCPUs (Intel Xeon).", "PBEsol+U search for the lowest filling of the orbitals (20 atoms, 4 k-points, spin-polarised, light settings): 3.7 min on 4 vCPUs (Intel Xeon).", "HSE06 single point with band energies (20 atoms, 16 k-points, bands at 2 k-points, spin-polarised): 86 s on 32 vCPUs (Intel Xeon).", "r²SCAN+U+rVV10 single point with independent-particle optics (20 atoms, 72 k-points, 36-point k-mesh for the optics, 207 bands, k·p interpolation between the k-points, spin-polarised): 2.0 min on 16 vCPUs (Intel Xeon).", "r²SCAN+U+rVV10 single point with independent-particle optics (20 atoms, 72 k-points, 1 k-point for the optics, 51 empty bands, spin-polarised): 42 s on 16 vCPUs (Intel Xeon).", "Together these used 2.9 vCPU-hours."]}}